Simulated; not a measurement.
{"formula": "LiBiBO3", "space_group": "P-1", "property": "electric field gradients and quadrupole couplings", "method": {"name": "r²SCAN", "program": "dft", "known_error": "In our tests on 74 crystals, 83 quadrupole couplings of various elements lay typically 10% from the measured ones, and within 25% four times in five, though small ones can be far off."}, "notes": ["The gradients are for atoms at rest. Vzz is the tensor's principal value of largest size. A coupling is the size of eQVzz/h, for the isotope's tabulated quadrupole moment Q (Stone, IAEA, INDC(NDS)-0833, 2021, and for Bi arXiv:2503.19488). A site's number counts its element's sites in the structure's order. The gradients are calculated with harder PAW data than usual, which can change the gradients at elements other than Bi by about a tenth.", "Spin–orbit coupling is left out, which can move the gradients at and beside Bi. In our tests it moved some heavy elements' by next to nothing, and Bi's in Bi₂Se₃ by over half.", "The remaining notes are on the crystal's structure and ground state.", "The gap in r²SCAN is typically 20 to 30% too narrow, by our tests.", "With spin–orbit coupling a gap in r²SCAN is usually too narrow, so it needn't be nearer the real one than the gap without."], "caution": "Some of these results are doubtful; see the notes after them.", "structure": {"cell": {"a": 5.141, "b": 5.538, "c": 6.603, "alpha": 79.69, "beta": 80.39, "gamma": 62.53}, "sites": [["Li", "2i", 0.2295, 0.4106, 0.3598], ["Bi", "2i", 0.0592, 0.9636, 0.7681], ["B", "2i", 0.4601, 0.1916, 0.7268], ["O", "2i", 0.1699, 0.3242, 0.6814], ["O", "2i", 0.3746, 0.6722, 0.2756], ["O", "2i", 0.4098, 0.0886, 0.2333]], "relaxed_in": "r²SCAN", "starting_structure": "a calculated one from the Alexandria database"}, "values": {"sites": {"Li": {"Vzz_1e21_V_per_m2": -0.102, "asymmetry": 0.94, "isotope": "7Li", "quadrupole_coupling_size_MHz": 0.098, "highest_NQR_line_MHz": 0.056}, "Bi": {"Vzz_1e21_V_per_m2": -123, "asymmetry": 0.32, "Vzz_axis": "at 83° to its shortest bond (to O)", "isotope": "209Bi", "quadrupole_coupling_size_MHz": 1252, "highest_NQR_line_MHz": 207}, "B": {"Vzz_1e21_V_per_m2": 3.01, "asymmetry": 0.08, "isotope": "11B", "quadrupole_coupling_size_MHz": 2.95, "highest_NQR_line_MHz": 1.48}, "O1": {"Vzz_1e21_V_per_m2": 4.4, "asymmetry": 0.87, "isotope": "17O", "quadrupole_coupling_size_MHz": 2.73, "highest_NQR_line_MHz": 0.737}, "O2": {"Vzz_1e21_V_per_m2": 4.88, "asymmetry": 0.72, "isotope": "17O", "quadrupole_coupling_size_MHz": 3.02, "highest_NQR_line_MHz": 0.837}, "O3": {"Vzz_1e21_V_per_m2": 2.76, "asymmetry": 0.81, "isotope": "17O", "quadrupole_coupling_size_MHz": 1.71, "highest_NQR_line_MHz": 0.466}}}, "ground_state": {"method": "r²SCAN", "program": "dft", "energy_above_hull_meV_per_atom": 84, "magnetic_order": "none"}, "notes_on_the_results": {"notes": ["By Löwdin's projections, Bi's p orbital along the axis of Vzz holds 1.05 electrons, and the two across it 0.51 each on average. These counts move charge from anions to cations, so they compare only between sites with like neighbours, and to about 0.03 electron. In our tests such counts followed large changes of a gradient, but not always those of about 10%.", "Where the asymmetry is near 1, Vzz's sign and axis say little."]}, "run_times": {"this_property": ["r²SCAN single point with electric field gradients (12 atoms, 280 k-points, 800 eV cutoff): 8 s on 16 vCPUs (AMD EPYC).", "r²SCAN single point (12 atoms, 280 k-points): 6 s on 16 vCPUs (AMD EPYC).", "Together these used 3.7 vCPU-minutes."]}}